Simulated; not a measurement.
{"formula": "NaLi2AsS4", "space_group": "Pmn2_1", "property": "effective masses", "method": {"name": "r²SCAN without spin–orbit coupling or phonons, as the bare bands' conductivity masses, averaged over each edge's carriers at 300 K", "program": "The DFT code and BoltzTraP2 26.3.1", "known_error": "In our tests against HSE06 with spin–orbit coupling, r²SCAN's mean masses were 8% off for the electrons of 12 semiconductors and 13% off for the holes of nine, which were mostly too light."}, "notes": ["A carrier's mass is the harmonic mean over directions.", "The distance to the next band is the least at one k-point, among the states within 0.1 eV of the edge.", "Coordinates of k are in the reciprocal axes of the conventional cell.", "The remaining notes are on the crystal's structure and ground state.", "The gap in r²SCAN is typically 20 to 30% too narrow, by our tests."], "structure": {"cell": {"a": 8.852, "b": 6.31, "c": 6.243}, "sites": [["Na", "2a", 0, 0.1962, 0], ["Li", "4b", 0.2484, 0.3036, 0.4854], ["As", "2a", 0, 0.8098, 0.4693], ["S", "2a", 0, 0.1478, 0.5401], ["S", "2a", 0, 0.7601, 0.1236], ["S", "4b", 0.2027, 0.6684, 0.6006]], "relaxed_in": "r²SCAN", "starting_structure": "a calculated one from the Open Quantum Materials Database"}, "values": {"electron_mass_mₑ": 1.5, "electron_masses_by_direction_mₑ": {"along b": 1.3, "along c": 1.4, "along a": 1.8}, "electron_density_of_states_mass_mₑ": 2.1, "effective_density_of_conduction_states_at_300_K_per_cm3": 7.8e+19, "conduction_bottom_at": "near k = (0, 0.5, 0.34)", "distance_to_the_next_conduction_band_eV": 0.0, "hole_mass_mₑ": 1.5, "hole_masses_by_direction_mₑ": {"along b": 0.85, "along a": 1.8, "along c": 3.3}, "hole_density_of_states_mass_mₑ": 1.6, "effective_density_of_valence_states_at_300_K_per_cm3": 4.8e+19, "valence_top_at": "zone-boundary point k = (0, 0.5, 0)", "distance_to_the_next_valence_band_eV": 0.12}, "ground_state": {"method": "r²SCAN", "program": "dft", "energy_above_hull_meV_per_atom": 11, "magnetic_order": "none"}, "notes_on_the_results": {"notes": ["The remaining notes are on the crystal's structure and ground state.", "The crystal lies 11 meV per atom above another structure of this formula, one from Alexandria in space group I-42m."]}, "run_times": {"this_property": ["r²SCAN single point with band energies, 6 runs (16 atoms, 36 k-points): from 13 s (bands at 93 k-points) to 67 s (bands at 320 k-points) on 16 vCPUs (Intel Xeon), summing to 3.0 min.", "BoltzTraP2, band interpolation and Boltzmann transport (16 atoms, 8 bands, 548 irreducible k-points): 16 s on 4 vCPUs (AMD EPYC).", "Together these used 49 vCPU-minutes."]}}